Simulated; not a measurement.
{"formula": "BaSe", "space_group": "Fm-3m", "property": "point defect", "of": {"defect": "Sr on Ba's site"}, "method": {"name": "HSE06 supercell at one k-point, with the atoms held where r²SCAN+rVV10 left them after a search in PBEsol, and corrected for its size", "program": "VASP 6.6.1, with our DFT code for the band gap and the permittivities, and pydefect 0.10.1 for the correction", "known_error": "This sort of defect wasn't checked systematically, but donors' levels deeper than 0.1 eV were 0.3 eV from measured ones on average, and anion vacancies' 0.5 eV."}, "notes": ["Charges from +2 to −2 were calculated, in a supercell of 54 atoms whose images lie 14.0 Å apart. There, at one mean-value k-point, away from Γ, VASP relaxed 16 defect structures with PBEsol, and then, with r²SCAN+rVV10, the best at each charge that the defect held. A relaxation stops, often at its first step in the second functional, once it is predicted to gain under 4 meV more in the first or 8 meV in the second, and that gain is counted. One that runs out of steps may have up to 50 meV left. The size correction (after Kumagai and Oba) uses a static permittivity of 11.9.", "VASP then ran HSE06 on one of the defect's structures and on the perfect cell, with the atoms held. Those are the states that were stable in r²SCAN or might become so, and the hybrid hasn't tested any other charge. The valence-band top is the perfect cell's highest level, moved by r²SCAN's step from its k-point to the true top, and the gap of 2.8 eV is HSE06's by our DFT code.", "An electron that might trap itself beside it wasn't sought. Only the nearest neighbours are listed, so longer bonds may be left out.", "The remaining notes are on the crystal's structure and ground state.", "The gap in r²SCAN+rVV10 is typically 20 to 30% too narrow, by our tests."], "caution": "Some of these results are doubtful; see the notes after them.", "structure": {"cell": {"a": 6.609}, "sites": [["Ba", "4a", 0, 0, 0], ["Se", "4b", 0.5, 0.5, 0.5]], "relaxed_in": "r²SCAN+rVV10", "starting_structure": "a measured one from the Crystallography Open Database"}, "values": {"host_band_gap_eV": 2.81, "stable_charges": [0], "transition_levels": []}, "ground_state": {"method": "r²SCAN+rVV10", "program": "our DFT code", "energy_above_hull_meV_per_atom": 0, "magnetic_order": "none"}, "notes_on_the_results": {"notes": ["The defect is neutral at every Fermi level, with no level found in the gap. No positive state was found to be stable in the gap. No negative state was found to be stable in the gap.", "Counting from the valence-band top, the study from r²SCAN+rVV10's energies, in the same gap, has no level in the gap.", "At a charge of 0, it has 6 Se at 3.23 Å, where Ba had 6 Se at 3.30 Å.", "HSE06 often makes so wide a gap too narrow, by a few tenths of an eV or, in the widest, by over 2 eV, so levels may lie further from one edge or both than is given, and one just inside the true gap may be missed."]}, "run_times": {"this_property": ["Our DFT code, r²SCAN single point, 2 runs (2 atoms): 5 s (5×5×5 k-mesh) and 5 s (8×8×8 k-mesh) on 4 vCPUs (AMD EPYC).", "Our DFT code, r²SCAN single point with band energies, 4 runs (2 atoms): from 4 s (5×5×5 k-mesh, bands at 11 k-points) to 6 s (5×5×5 k-mesh, bands at 47 k-points) on 4 vCPUs (AMD EPYC), summing to 20 s.", "Our DFT code, HSE06 single point with band energies (2 atoms, 5×5×5 k-mesh, bands at 2 k-points): 10 s on 16 vCPUs (AMD EPYC).", "Our DFT code, r²SCAN DFPT Γ-point phonons, permittivity and Born charges with their ground state (2 atoms, 6×6×6 k-mesh, further k-points of its own for the field's response): 13 s on 4 vCPUs (AMD EPYC).", "pydefect, finite-size charge corrections, 14 runs: 2 to 3 s each on 4 vCPUs (AMD EPYC), summing to 38 s.", "Its runs, timed or not, include those on the perfect crystal, and the semilocal search for the defect's structures."]}}